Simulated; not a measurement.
{"formula": "AlSb", "space_group": "F-43m", "property": "a dopant's or impurity's charge states, levels and formation energy", "of": {"defect": "Rh on Al's site"}, "series": ["Guests on Al's site in AlSb (F-43m)", "Rh on Al's site in different crystals"], "results": {"r²SCAN+rVV10": {"method": {"name": "r²SCAN+rVV10 supercell at one k-point, searched from several starting structures in PBEsol, corrected for its size, and set against HSE06's band edges, with the energies of the states that are stable or nearly so from a larger supercell of 128 atoms at four k-points", "program": "VASP 6.6.1 for the supercells and the alignment of the band edges, and our DFT code for the host's permittivities, gap in HSE06 and competing phases, with our own scripts for the search, the relaxations and the size correction", "known_error": "As it's run here, against 33 measured levels of 4d and 5d metals on a site (21 in Si or Ge), this method was 0.18 eV off on average, or 14% of the gap (35% at worst), and mostly too high, where guessing mid-gap is 26% off. Any that it didn't find in the gap (5) count as at its edge. That passed our mark. The tests of the method as it's run here weren't blind: the calculation, and our rules for which values count, were refined after results on those cases had been seen, though nothing was fitted to them. Formation energies were checked only for 8 interstitial 3d metals in Si, and were 0.43 eV (16%) from measured ones on average, and mostly too low.", "formation_energies": "They are VASP's, all raised by 0.08 eV, which is our DFT code's difference from it on single points at a charge of 0, each with its own elements. That is because VASP's PAW files here are lighter."}, "values": {"host_band_gap_in_HSE06_eV": 1.76, "stable_charges": [2, 1, 0, -1, -2], "transition_levels": [{"charges": "+2/+1", "above_valence_band_eV": 0.1, "below_conduction_band_eV": 1.65}, {"charges": "+1/0", "above_valence_band_eV": 0.56, "below_conduction_band_eV": 1.19}, {"charges": "0/-1", "above_valence_band_eV": 0.94, "below_conduction_band_eV": 0.82}, {"charges": "-1/-2", "above_valence_band_eV": 1.4, "below_conduction_band_eV": 0.36}], "formation_energy_with_fermi_level_at_valence_band_top_eV": {"+2": 2.68, "+1": 2.79, "0": 3.35, "-1": 4.29, "-2": 5.69, "-3": 7.89}, "formation_energy_with_fermi_level_in_mid_gap_eV": 3.35, "growth_for_these_energies": {"favours_the_defect": "most", "chemical_potentials_from_elements_at_0_K_eV": {"Rh": -1.83, "Al": -0.48}, "in_equilibrium_with": ["elemental Sb", "solid RhAl from the Materials Project"]}, "unpaired_electrons": {"+2": 0, "+1": 1, "0": null, "-1": null, "-2": null}}, "bader_charges": {"method": "Bader's partition of r²SCAN+rVV10's density in our DFT code, on VASP's structures and spins, in units of e. They are usually much smaller than formal charges.", "by_the_cell's_charge": {"+2": {"guest": -0.37, "atom_that_it_replaces": 1.84, "nearest_neighbours": [{"element": "Sb", "count": 4, "mean_charge": -1.02, "in_the_perfect_crystal": -1.84}]}, "+1": {"guest": -0.38, "atom_that_it_replaces": 1.84, "nearest_neighbours": [{"element": "Sb", "count": 4, "mean_charge": -1.13, "in_the_perfect_crystal": -1.84}]}, "0": {"guest": -0.42, "atom_that_it_replaces": 1.84, "nearest_neighbours": [{"element": "Sb", "count": 4, "mean_charge": -1.21, "in_the_perfect_crystal": -1.84}]}, "−1": {"guest": -0.46, "atom_that_it_replaces": 1.84, "nearest_neighbours": [{"element": "Sb", "count": 4, "mean_charge": -1.32, "in_the_perfect_crystal": -1.84}]}, "−2": {"guest": -0.46, "atom_that_it_replaces": 1.84, "nearest_neighbours": [{"element": "Sb", "count": 4, "mean_charge": -1.44, "in_the_perfect_crystal": -1.84}]}}}, "second_code": {"method": "Our DFT code repeated the stable states in r²SCAN+rVV10 as single points on VASP's structures and spins, with its own PAW files and its own energies of the elements. It then searched each for a lower electronic state, with the spin free and the atoms held. The structures, the band edges, any change in a larger supercell and any hydrogen-like estimate are taken from the first calculation, so those aren't checked.", "levels_above_valence_band": {"(+2/+1)": {"VASP_eV": 0.1, "dft_eV": 0.1, "difference_as_percent_of_the_gap": -0.2}, "(+1/0)": {"VASP_eV": 0.56, "dft_eV": 0.58, "difference_as_percent_of_the_gap": 0.7}, "(0/−1)": {"VASP_eV": 0.94, "dft_eV": 0.93, "difference_as_percent_of_the_gap": -0.4}, "(−1/−2)": {"VASP_eV": 1.4, "dft_eV": 1.39, "difference_as_percent_of_the_gap": -0.4}}, "formation_energy_from_the_elements_in_mid_gap": {"VASP_eV": 1.92, "dft_eV": 2.0, "difference_as_percent": 4.3}, "search_by_charge": {"+2": "It found no state more than 0.05 eV lower.", "+1": "It found no state more than 0.05 eV lower.", "0": "It found no state more than 0.05 eV lower.", "−1": "It found no state more than 0.05 eV lower.", "−2": "It found no state more than 0.05 eV lower."}}, "g0w0": {"method": "Our DFT code ran G₀W₀ from r²SCAN, without spin–orbit coupling, on the host's own cell, with a k-mesh of 4×4×4, and on the defect's closed shells, with the supercell's 54 sites and one k-point. A closed shell's quasiparticle gives the level with the atoms held, and our own code corrects that for the cell's size, taking its charge as a point. VASP's energy of the relaxation that follows is added where an electron leaves, and subtracted where one arrives. A level that takes several electrons at once is the mean of its steps. These levels weren't converged in the cell's size or checked against measurements, and a d or f level can depend strongly on the functional from which G₀W₀ starts.", "host's_gap_eV": 1.95, "levels": {"(+2/+1)": {"r²SCAN+rVV10's_level_as_percent_of_HSE06's_gap": 6, "G₀W₀'s_level_above_its_valence_band_eV": 0.09, "as_percent_of_its_gap": 5, "steps": [{"from_charge": 2, "to_charge": 1, "G₀W₀'s_level_with_the_atoms_held_eV": 0.04, "r²SCAN+rVV10's_relaxation_energy_eV": 0.15, "change_in_a_larger_supercell_eV": 0.2}]}, "(+1/0)": {"r²SCAN+rVV10's_level_as_percent_of_HSE06's_gap": 32, "G₀W₀'s_level_above_its_valence_band_eV": 0.63, "as_percent_of_its_gap": 32, "steps": [{"from_charge": 0, "to_charge": 1, "r²SCAN+rVV10's_relaxation_energy_eV": 0.23, "change_in_a_larger_supercell_eV": 0.23}]}, "(0/−1)": {"r²SCAN+rVV10's_level_as_percent_of_HSE06's_gap": 54, "G₀W₀'s_level_above_its_valence_band_eV": 0.99, "as_percent_of_its_gap": 51, "steps": [{"from_charge": 0, "to_charge": -1, "G₀W₀'s_level_with_the_atoms_held_eV": 1.3, "change_in_a_larger_supercell_eV": -0.14}]}}}}, "HSE06": {"method": {"name": "HSE06 supercell at one k-point, with the atoms relaxed from where r²SCAN+rVV10 left them after a search in PBEsol, and also from where the other hybrid did, and corrected for its size, with r²SCAN+rVV10's changes of energy in a larger supercell of 128 atoms at four k-points", "program": "Our DFT code, after the semilocal runs in VASP 6.6.1, with our own scripts for the search, the relaxations and the size correction", "known_error": "As it's run here, against 33 measured levels of 4d and 5d metals on a site (21 in Si or Ge), this method was 0.12 eV off on average, or 10% of the gap (32% at worst), and mostly too high, where guessing mid-gap is 26% off. Any that it didn't find in the gap (6) count as at its edge. That passed our mark. The tests of the method as it's run here weren't blind: the calculation, and our rules for which values count, were refined after results on those cases had been seen, though nothing was fitted to them."}, "values": {"host_band_gap_eV": 1.76, "stable_charges": [1, 0, -1, -2], "transition_levels": [{"charges": "+1/0", "above_valence_band_eV": 0.36, "below_conduction_band_eV": 1.39}, {"charges": "0/-1", "above_valence_band_eV": 0.8, "below_conduction_band_eV": 0.96}, {"charges": "-1/-2", "above_valence_band_eV": 1.24, "below_conduction_band_eV": 0.52}], "capture_of_a_carrier": {"check_of_the_relaxation_energy": {"method": "r²SCAN+rVV10 in VASP, on its own structures, corrected for each cell's size", "in_128_atoms_with_four_k_points_eV": 0.09, "note": "With those four the defect's level is a partly filled band, which can hide a real Jahn–Teller distortion, so that cell's value may itself be too low."}, "doubt": "In r²SCAN+rVV10 a larger supercell with four k-points makes the relaxation energy 47% lower. With those four the defect's level is a partly filled band, which can hide a real Jahn–Teller distortion, so that cell's value may itself be too low. Neither cell's value is known to be right. This capture's own is the first cell's, so it and the distance, Huang–Rhys factor, barrier and emission that go with it can't be trusted. The zero-phonon line doesn't depend on it.", "charge_before": 0, "captures": "electron", "zero_phonon_line_eV": 0.96, "mean_phonon_energy_meV": 24, "huang_rhys_factor": null, "classical_barrier_to_nonradiative_capture_eV": null, "emission_peak_if_radiative_eV": null, "emission_width_at_300_K_eV": null}}}, "DD-RSH-CAM": {"method": {"name": "DD-RSH-CAM supercell at one k-point, with the atoms relaxed from where r²SCAN+rVV10 left them after a search in PBEsol, and corrected for its size, with r²SCAN+rVV10's changes of energy in a larger supercell of 128 atoms at four k-points", "program": "Our DFT code, after the semilocal runs in VASP 6.6.1, with our own scripts for the search, the relaxations and the size correction", "known_error": "As it's run here, against 31 measured levels of 4d and 5d metals on a site (21 in Si or Ge), this method was 0.17 eV off on average, or 13% of the gap (32% at worst), and mostly too high, where guessing mid-gap is 25% off. Any that it didn't find in the gap (6) count as at its edge. That passed our mark. It gave no value for 2 more. The tests of the method as it's run here weren't blind: the calculation, and our rules for which values count, were refined after results on those cases had been seen, though nothing was fitted to them."}, "values": {"host_band_gap_eV": 1.79, "stable_charges": [1, 0, -1, -2], "transition_levels": [{"charges": "+1/0", "above_valence_band_eV": 0.4, "below_conduction_band_eV": 1.39}, {"charges": "0/-1", "above_valence_band_eV": 0.66, "below_conduction_band_eV": 1.13}, {"charges": "-1/-2", "above_valence_band_eV": 1.25, "below_conduction_band_eV": 0.54}], "capture_of_a_carrier": {"charge_before": -2, "captures": "hole", "zero_phonon_line_eV": 1.25, "relaxation_energy_eV": 0.27, "mean_phonon_energy_meV": 20, "huang_rhys_factor": 13.9, "classical_barrier_to_nonradiative_capture_eV": 0.89, "emission_peak_if_radiative_eV": 0.98, "emission_width_at_300_K_eV": 0.29}}}}, "formation_energy_from_the_elements_in_mid_gap": {"about": "The guest comes from its element at 0 K, and any atom that it replaces returns to its own, so no compound limits their chemical potentials. The Fermi level is in the middle of HSE06's gap, and each method has its own lowest charge there. The elements have r²SCAN's structures and magnetic orders in each method, but for weak moments and moves worth under 0.05 eV, and any change that r²SCAN found in a larger supercell is added in each. Unless it's noted otherwise, the r²SCAN and rev-vdW-DF2 values are VASP's, shifted by our DFT code's difference from it on single points in r²SCAN. The HSE06 value comes from the same code and supercells as its levels, with no dispersion forces. The rev-vdW-DF2 value comes from single points in VASP on r²SCAN's structures and spins, at each charge within 0.5 eV of the lowest in r²SCAN. HSE06's and rev-vdW-DF2's formation energies haven't been checked against measurements. The charge in mid-gap is 0 in r²SCAN+rVV10, −1 in HSE06, 0 in rev-vdW-DF2. HSE06's value rests on elemental Rh, and a hybrid is poorly suited to a metal with partly filled d bands.", "r²SCAN+rVV10": {"program": "VASP, shifted towards our DFT code", "charge": 0, "energy_eV": 2.0}, "HSE06": {"program": "our DFT code", "charge": -1, "energy_eV": 1.61, "by_charge_with_fermi_level_at_valence_band_top_eV": {"+1": 1.33, "0": 1.7, "−1": 2.49, "−2": 3.73}}, "rev-vdW-DF2": {"program": "VASP, shifted towards our DFT code", "charge": 0, "energy_eV": 1.85}, "agreement": {"on_the_sign": "they agree", "spread_eV": 0.39, "spread_as_percent_of_the_mean_size": 21}}, "explaining_quantities": {"about": "These are for the first supercell, and the charges that came out stable, except those whose energy is only an estimate. Each functional relaxes from the last one's structure, and stops once it's predicted to gain under 8 meV more (16 in r²SCAN, after its first step), so distances may be a few hundredths of an Å off its own minimum, or still the last one's. One k-point can split bonds that should be equal, by as much as 6% for a soft centre in a narrow gap, and so a splitting of that size doesn't show a real distortion. A guest's move off its site may be false too. Orbitals are Kohn–Sham ones at the supercell's one k-point, which misses the band edges, and count from that functional's own valence-band top with no correction for the cell's charge, so they aren't transition levels. The nearest atoms needn't all be bonded.", "host_band_edges_on_r²SCAN+rVV10's_structure_with_the_mean_potentials_aligned": {"r²SCAN+rVV10": {"valence_band_top_eV": 0.0, "conduction_band_bottom_eV": 1.42}, "HSE06": {"valence_band_top_eV": -0.26, "conduction_band_bottom_eV": 1.49}}, "host_static_permittivity_in_r²SCAN_principal_values": [11.5, 11.5, 11.5], "r²SCAN+rVV10": {"moments_and_shares": "within VASP's atomic spheres", "nearest_atoms_of_the_replaced_atom_Å": {"Sb": [2.67, 2.67, 2.67, 2.67]}, "by_charge": {"+2": {"nearest_atoms_Å": {"Sb": [2.57, 2.57, 2.58, 2.58]}, "guest_off_its_site_Å": 0.11, "largest_move_of_a_host_atom_Å": 0.18, "the_cell's_moment_μB": 0, "highest_filled_orbital": {"eV": -0.31, "percent_on_the_guest": 10}, "lowest_empty_orbital": {"eV": 0.1, "percent_on_the_guest": 50}}, "+1": {"nearest_atoms_Å": {"Sb": [2.57, 2.58, 2.58, 2.58]}, "guest_off_its_site_Å": 0.01, "largest_move_of_a_host_atom_Å": 0.14, "the_cell's_moment_μB": 1, "moment_on_the_guest_μB": 0.42, "highest_filled_orbital": {"eV": -0.14, "percent_on_the_guest": 42}, "lowest_empty_orbital": {"eV": 0.38, "percent_on_the_guest": 58}}, "0": {"is_settled": false, "nearest_atoms_Å": {"Sb": [2.55, 2.56, 2.58, 2.58]}, "guest_off_its_site_Å": 0.26, "largest_move_of_a_host_atom_Å": 0.28, "the_cell's_moment_μB": 0, "highest_filled_orbital": {"eV": 0.02, "percent_on_the_guest": 51}, "lowest_empty_orbital": {"eV": 0.82, "percent_on_the_guest": 52}}, "-1": {"is_settled": false, "nearest_atoms_Å": {"Sb": [2.56, 2.56, 2.57, 2.57]}, "guest_off_its_site_Å": 0.18, "largest_move_of_a_host_atom_Å": 0.22, "the_cell's_moment_μB": 1, "moment_on_the_guest_μB": 0.48, "highest_filled_orbital": {"eV": 0.61, "percent_on_the_guest": 50}, "lowest_empty_orbital": {"eV": 0.96, "percent_on_the_guest": 49}}, "-2": {"is_settled": false, "nearest_atoms_Å": {"Sb": [2.55, 2.56, 2.59, 2.59]}, "guest_off_its_site_Å": 0.21, "largest_move_of_a_host_atom_Å": 0.21, "the_cell's_moment_μB": 2, "moment_on_the_guest_μB": 0.93, "highest_filled_orbital": {"eV": 0.85, "percent_on_the_guest": 47}, "lowest_empty_orbital": {"eV": 1.42, "percent_on_the_guest": 63}}}}, "HSE06": {"moments_and_shares": "Hirshfeld's and Voronoi's, in our DFT code", "nearest_atoms_of_the_replaced_atom_Å": {"Sb": [2.67, 2.67, 2.67, 2.67]}, "by_charge": {"+1": {"no_atom_moved_in_this_functional": true, "nearest_atoms_Å": {"Sb": [2.57, 2.58, 2.58, 2.58]}, "guest_off_its_site_Å": 0.01, "largest_move_of_a_host_atom_Å": 0.14, "the_cell's_moment_μB": 1, "moment_on_the_guest_μB": 0.47, "highest_filled_orbital": {"eV": -0.25, "percent_on_the_guest": 20}, "lowest_empty_orbital": {"eV": 0.71, "percent_on_the_guest": 28}}, "0": {"nearest_atoms_Å": {"Sb": [2.55, 2.56, 2.58, 2.58]}, "guest_off_its_site_Å": 0.28, "largest_move_of_a_host_atom_Å": 0.29, "the_cell's_moment_μB": 0, "highest_filled_orbital": {"eV": -0.16, "percent_on_the_guest": 23}, "lowest_empty_orbital": {"eV": 1.17, "percent_on_the_guest": 32}}, "-1": {"nearest_atoms_Å": {"Sb": [2.56, 2.56, 2.57, 2.58]}, "guest_off_its_site_Å": 0.19, "largest_move_of_a_host_atom_Å": 0.24, "the_cell's_moment_μB": 1, "moment_on_the_guest_μB": 0.57, "highest_filled_orbital": {"eV": 0.46, "percent_on_the_guest": 26}, "lowest_empty_orbital": {"eV": 1.29, "percent_on_the_guest": 32}}, "-2": {"nearest_atoms_Å": {"Sb": [2.56, 2.56, 2.59, 2.59]}, "guest_off_its_site_Å": 0.22, "largest_move_of_a_host_atom_Å": 0.21, "the_cell's_moment_μB": 2, "moment_on_the_guest_μB": 1.1, "highest_filled_orbital": {"eV": 0.71, "percent_on_the_guest": 24}, "lowest_empty_orbital": {"eV": 1.91, "percent_on_the_guest": 36}}}}, "DD-RSH-CAM": {"moments_and_shares": "Hirshfeld's and Voronoi's, in our DFT code", "nearest_atoms_of_the_replaced_atom_Å": {"Sb": [2.67, 2.67, 2.67, 2.67]}, "by_charge": {"+1": {"nearest_atoms_Å": {"Sb": [2.58, 2.58, 2.58, 2.59]}, "guest_off_its_site_Å": 0.01, "largest_move_of_a_host_atom_Å": 0.15, "the_cell's_moment_μB": 1, "moment_on_the_guest_μB": 0.69, "highest_filled_orbital": {"eV": -0.3, "percent_on_the_guest": 14}, "lowest_empty_orbital": {"eV": 0.76, "percent_on_the_guest": 25}}, "0": {"nearest_atoms_Å": {"Sb": [2.54, 2.55, 2.57, 2.57]}, "guest_off_its_site_Å": 0.29, "largest_move_of_a_host_atom_Å": 0.29, "the_cell's_moment_μB": 0, "highest_filled_orbital": {"eV": -0.23, "percent_on_the_guest": 16}, "lowest_empty_orbital": {"eV": 1.29, "percent_on_the_guest": 31}}, "-1": {"nearest_atoms_Å": {"Sb": [2.62, 2.62, 2.62, 2.62]}, "guest_off_its_site_Å": 0.07, "largest_move_of_a_host_atom_Å": 0.1, "the_cell's_moment_μB": 3, "moment_on_the_guest_μB": 1.69, "highest_filled_orbital": {"eV": 0.35, "percent_on_the_guest": 14}, "lowest_empty_orbital": {"eV": 1.65, "percent_on_the_guest": 41}}, "-2": {"nearest_atoms_Å": {"Sb": [2.57, 2.58, 2.61, 2.61]}, "guest_off_its_site_Å": 0.23, "largest_move_of_a_host_atom_Å": 0.19, "the_cell's_moment_μB": 2, "moment_on_the_guest_μB": 1.3, "highest_filled_orbital": {"eV": 0.59, "percent_on_the_guest": 18}, "lowest_empty_orbital": {"eV": 2.14, "percent_on_the_guest": 18}}}}}, "structure": {"host": {"relaxed_in": "r²SCAN+rVV10", "relaxed_by": "our DFT code", "cell": {"a": 6.158}, "sites": [["Al", "4a", 0, 0, 0], ["Sb", "4c", 0.25, 0.25, 0.25]], "starting_structure": "a measured one from the Crystallography Open Database"}, "defect_in_r²SCAN+rVV10": {"supercell_vectors_Å": [[9.237, 0.0, -9.237], [0.0, 9.237, -9.237], [9.237, 9.237, 0.0]], "the_16_nearest_atoms_from_the_guest_by_charge_Å": {"+2": [["Sb", 1.44, 1.56, 1.44], ["Sb", -1.43, 1.58, -1.43], ["Sb", -1.52, -1.39, 1.55], ["Sb", 1.55, -1.39, -1.53], ["Al", -3.09, -2.97, -0.03], ["Al", -0.03, -2.97, -3.09], ["Al", 3.11, -2.97, 0.06], ["Al", 0.06, -2.97, 3.12], ["Al", -3.06, 0.1, -3.06], ["Al", 3.08, 0.1, 3.08], ["Al", -3.1, 0.18, 3.12], ["Al", 3.12, 0.18, -3.1], ["Al", 0.07, 3.19, -3.06], ["Al", -3.06, 3.19, 0.08], ["Al", -0.05, 3.19, 3.08], ["Al", 3.08, 3.19, -0.05]], "+1": [["Sb", -1.53, 1.39, -1.53], ["Sb", 1.52, 1.41, 1.53], ["Sb", -1.5, -1.48, 1.49], ["Sb", 1.49, -1.48, -1.51], ["Al", -3.06, 3.04, 0.03], ["Al", 0.02, 3.04, -3.06], ["Al", 3.07, 3.04, 0.0], ["Al", 0.0, 3.04, 3.07], ["Al", 3.08, -3.06, 0.04], ["Al", 0.03, -3.06, 3.09], ["Al", -3.09, -3.07, -0.03], ["Al", -0.02, -3.07, -3.1], ["Al", 3.09, 0.06, -3.09], ["Al", -3.09, 0.06, 3.09], ["Al", 3.11, -0.02, 3.12], ["Al", -3.12, -0.03, -3.12]], "0, not settled": [["Sb", -1.64, 1.05, -1.65], ["Sb", 1.63, 1.08, 1.65], ["Sb", -1.41, -1.64, 1.42], ["Sb", 1.41, -1.64, -1.41], ["Al", -3.07, 2.73, -0.05], ["Al", -0.05, 2.74, -3.08], ["Al", 3.08, 2.74, 0.07], ["Al", 0.07, 2.75, 3.09], ["Al", 3.06, -0.2, -3.05], ["Al", -3.05, -0.2, 3.06], ["Al", -3.05, -3.26, -0.01], ["Al", 3.05, -3.26, 0.02], ["Al", -0.01, -3.26, -3.05], ["Al", 0.02, -3.26, 3.05], ["Al", 3.19, -0.32, 3.19], ["Al", -3.2, -0.33, -3.2]], "-1, not settled": [["Sb", -1.58, 1.24, -1.6], ["Sb", 1.37, -1.65, -1.41], ["Sb", -1.39, -1.64, 1.39], ["Sb", 1.57, 1.26, 1.59], ["Al", -3.06, 2.87, -0.07], ["Al", 3.06, 2.87, 0.07], ["Al", -0.07, 2.88, -3.07], ["Al", 0.07, 2.88, 3.07], ["Al", 3.0, -0.16, -3.02], ["Al", -3.01, -0.16, 3.01], ["Al", 3.11, -0.18, 3.12], ["Al", 3.03, -3.22, 0.0], ["Al", -3.05, -3.22, 0.0], ["Al", -3.13, -0.18, -3.13], ["Al", 0.0, -3.22, 3.05], ["Al", -0.01, -3.23, -3.06]], "-2, not settled": [["Sb", -1.58, 1.22, -1.59], ["Sb", 1.58, 1.24, 1.59], ["Sb", 1.42, -1.61, -1.44], ["Sb", -1.44, -1.61, 1.43], ["Al", 3.06, 2.82, 0.07], ["Al", -3.07, 2.81, -0.07], ["Al", -0.07, 2.82, -3.07], ["Al", 0.06, 2.82, 3.07], ["Al", 3.04, -0.24, -3.05], ["Al", -3.05, -0.24, 3.05], ["Al", 3.11, -0.2, 3.11], ["Al", -3.12, -0.21, -3.12], ["Al", 3.03, -3.22, -0.05], ["Al", -0.06, -3.22, 3.03], ["Al", -3.04, -3.22, 0.05], ["Al", 0.05, -3.22, -3.04]]}}}, "notes": {"on all the methods": ["Charges from +2 to −4 were calculated, in a supercell of 54 atoms whose images lie 13.1 Å apart. There, at one mean-value k-point, away from Γ, VASP relaxed 50 defect structures with PBEsol, and then, with r²SCAN+rVV10, the best at each charge that the defect held. A relaxation stops, often at its first step in the second functional, once it is predicted to gain under 4 meV more in the first or 8 meV in the second (16 after its first step), and that gain is counted. One that runs out of steps may have up to 50 meV left. The size correction (after Kumagai and Oba) uses a static permittivity of 11.5. Of the structures in PBEsol, 24 began from random distortions, at charges of +2, +1, 0, −1, −2 and −3. Where PBEsol left other forms near the best there, the lowest few were relaxed in r²SCAN+rVV10 too. That stage found no clearly lower state that is counted.", "An electron that might trap itself beside it wasn't sought.", "Only the nearest neighbours are listed, so longer bonds may be left out.", "Every value leaves out spin–orbit coupling, which in r²SCAN+rVV10 narrows the host's gap by 0.21 eV (14%).", "The host was relaxed with its symmetry kept. On a coarser k-mesh that both codes took, VASP's gap with the supercell's PAW files differs from our DFT code's in HSE06 by +0.052 eV (+3.0%), and in DD-RSH-CAM by +0.204 eV (+11.4%). The conduction-band bottom is set by our DFT code's gap, so depths below it from VASP's cells would change by as much against VASP's own.", "DD-RSH-CAM's share of exact exchange comes from the electronic permittivity in r²SCAN, and wasn't made self-consistent. Fitted to the screening in the random-phase approximation on r²SCAN's bands, its inverse range is 1.14 Å⁻¹.", "The search can still miss a lower structure. In 91 settled defects of a random sample, twelve further random starting structures at each charge that they held lowered the least energy at some Fermi level by over 0.1 eV in 11, in r²SCAN's first supercell. The median of those falls was 0.4 eV (17% of the gap), and the largest 1.9 eV. Counting unstable charges too, 27 of 424 states fell by over 0.1 eV. This record's values include no such further random structures.", "To scale any error here, 0.1 eV is 5.7% of this crystal's gap in HSE06. The tests and other runs of ours that the methods' notes cite mostly used earlier builds of the programs."], "on r²SCAN+rVV10": ["Aligned by the mean electrostatic potential, HSE06's valence-band top lies 0.26 eV below r²SCAN+rVV10's, and its conduction-band bottom 0.07 eV above r²SCAN+rVV10's, whose gap is 1.42 eV with the supercell's settings. Unless it is said below, a deep level stays put while those edges move, so its depth changes by that edge's shift.", "With r²SCAN+rVV10, VASP also relaxed the states that are stable or nearly so in a larger supercell, of 128 atoms whose images lie 17.4 Å apart, and corrected them likewise. That changed their energies by −0.06 eV at +2, +0.14 eV at +1, +0.28 eV at +1 with the hole trapped, +0.37 eV at 0, +0.23 eV at −1 and +0.13 eV at −2. In that cell they and the perfect crystal were last relaxed with four k-points in place of one, which by itself changed their energies by up to 0.22 eV, except that a state with a trapped or a widely spread carrier kept one, and takes that change from a state without it. The results include those changes, while the structures and the relaxation that follows a capture are the first cell's. Any other charge takes the change of the nearest one that was repeated without a trapped carrier. Counting from the valence-band top, the first cell alone gave (+1/0) at 0.33 eV; (0/−1) at 1.08 eV; (−1/−2) at 1.51 eV. A still larger cell might move (+2/+1), (+1/0), (0/−1), (−1/−2) and the formation energy by up to as much again, either way.", "At a charge of 0, it has 4 Sb at 2.55 to 2.58 Å, where Al had 4 Sb at 2.67 Å, and lies 0.3 Å off the site. At a charge of −1, with one unpaired electron and 73% of the atoms' spin on one Rh, it has 4 Sb at 2.56 Å, where Al had 4 Sb at 2.67 Å. At a charge of +1, with one unpaired electron and 66% of the atoms' spin on one Rh, it has 4 Sb at 2.58 Å, where Al had 4 Sb at 2.67 Å. At a charge of +2, it has 4 Sb at 2.57 Å, where Al had 4 Sb at 2.67 Å. At a charge of −2, with two unpaired electrons and 72% of the atoms' spin on one Rh, it has 4 Sb at 2.55 to 2.59 Å, where Al had 4 Sb at 2.67 Å.", "At a charge of −1 the defect can capture a hole from the valence-band top, which frees 0.94 eV. The atoms then move, by 3.7 amu^½ Å in mass-weighted distance, and give 0.14 eV to phonons, so the emission peaks at 0.80 eV. By the forces that set off that motion, the phonons' mean energy is 24 meV, and so the Huang–Rhys factor is 5.7. That makes the band 0.13 eV wide at half its height in the cold, and 0.20 eV at 300 K. The two states' parabolas cross 1.2 eV up, which is the classical barrier to capture without light. Any error in HSE06's gap passes into these energies. Stiff modes rule the phonons' mean energy, so the Huang–Rhys factor is a lower bound. This isn't the light of a transition within Rh's own d or f shells, which wasn't calculated. In our tests of an earlier version of this method in GaN, emission peaks were 0.15 to 0.9 eV too low, or 4 to 26% of its gap.", "Where Rh has a partly filled d or f shell, its levels are less sure, since r²SCAN misplaces such a shell. The spin isn't settled, since in the first supercell, with two unpaired electrons the charge of 0 lies only about 0.13 eV higher than with none; and with three unpaired electrons the charge of −1 lies only about 0.08 eV higher than with one; and with no unpaired electrons the charge of −2 lies only about 0.12 eV higher than with two. That near the valence-band top, and at so high a charge, (+2/+1) may not lie in the gap at all, given the error of the correction for the cell's size.", "With the Fermi level at the valence-band top, the formation energy is 10.60 eV at a charge of −4. By these runs that charge is never stable, and in a larger cell the defect may not keep it.", "The level (+2/+1) lies inside r²SCAN's own valence band, and would leave the gap if it moved with that edge to HSE06's.", "The chemical potentials rest on energies at 0 K in r²SCAN+rVV10, by our DFT code, of the elements, the host and any competing phases, each relaxed within its symmetry and searched for lower magnetic states in small cells. Those phases were picked from lists of known and predicted crystals by earlier calculations and learned potentials' estimates, so one may have been missed. Unmeasured cells that seem to be only the host with a little of the guest weren't counted."], "on HSE06": ["Our DFT code then relaxed the perfect cell and twelve of the defect's structures in HSE06, on the same lattice but without dispersion forces. The perfect cell's atoms hardly moved. The valence-band top is the perfect cell's highest level, moved by HSE06's step from its k-point to the true top, and the gap of 1.8 eV is HSE06's by our DFT code.", "At each structure's end our DFT code searched for a lower electronic state, with the net spin free. The atoms were held in that search, so it can miss a state that is lower only once they have moved. For the states that count it found none more than 0.03 eV lower.", "At a charge of −1 the defect was also relaxed from the structure and spin that it has in DD-RSH-CAM, which gave no clearly lower state that it holds tightly.", "With r²SCAN+rVV10, VASP also relaxed the states that are stable or nearly so in a larger supercell, of 128 atoms whose images lie 17.4 Å apart, and corrected them likewise. That changed their energies by −0.06 eV at +2, +0.14 eV at +1, +0.37 eV at 0, +0.23 eV at −1 and +0.13 eV at −2. In that cell they and the perfect crystal were last relaxed with four k-points in place of one, which by itself changed their energies by up to 0.22 eV, except that a state with a trapped or a widely spread carrier kept one, and takes that change from a state without it. HSE06 wasn't run in that cell, and its energies at those charges are given the same changes. A still larger cell might move a level by up to as much again, either way. Any other charge takes the change of the nearest one that was repeated without a trapped carrier. Where its own hole is spread and not trapped, that state takes the change of the one without it.", "As the Fermi level rises through the gap, the defect's charge goes from +1 to 0, then −1, then −2. (+1/0) lies 0.36 eV above the valence-band top and 1.39 eV below the conduction-band bottom. (0/−1) lies 0.80 eV above the valence-band top and 0.96 eV below the conduction-band bottom. (−1/−2) lies 1.24 eV above the valence-band top and 0.52 eV below the conduction-band bottom.", "Counting from the valence-band top, the study from r²SCAN+rVV10's energies, in the same gap, has (+2/+1) at 0.10 eV; (+1/0) at 0.57 eV; (0/−1) at 0.94 eV; (−1/−2) at 1.40 eV.", "At a charge of 0, it has 4 Sb at 2.55 to 2.58 Å, where Al had 4 Sb at 2.67 Å, and lies 0.3 Å off the site. At a charge of +1, with one unpaired electron and 46% of the atoms' spin on one Rh, it has 4 Sb at 2.58 Å, where Al had 4 Sb at 2.67 Å. At a charge of −1, with one unpaired electron and 55% of the atoms' spin on one Rh, it has 4 Sb at 2.57 Å, where Al had 4 Sb at 2.67 Å. At a charge of −2, with two unpaired electrons and 55% of the atoms' spin on one Rh, it has 4 Sb at 2.56 to 2.59 Å, where Al had 4 Sb at 2.67 Å.", "The defect's own relaxation in HSE06 gained 0.00 eV at +2, 0.00 eV at +1, 0.00 eV at 0, 0.00 eV at −1, 0.01 eV at −2, 0.01 eV at −3 and 0.01 eV at −4.", "At a charge of 0 the defect can capture an electron from the conduction-band bottom, which frees 0.96 eV. The atoms then move, by 3.8 amu^½ Å in mass-weighted distance, and give 0.17 eV to phonons. By the forces that set off that motion, the phonons' mean energy is 24 meV. Any error in HSE06's gap passes into these energies. This isn't the light of a transition within Rh's own d or f shells, which wasn't calculated. This hybrid's light, as it's calculated here, wasn't checked against measurement. In r²SCAN+rVV10 a larger supercell with four k-points makes the relaxation energy 47% lower. With those four the defect's level is a partly filled band, which can hide a real Jahn–Teller distortion, so that cell's value may itself be too low. Neither cell's value is known to be right. This capture's own is the first cell's, so it and the distance, Huang–Rhys factor, barrier and emission that go with it can't be trusted. The zero-phonon line doesn't depend on it.", "Where Rh has a partly filled d or f shell, its levels are less sure, since its starting structures and spins come from semilocal functionals, and a hybrid too can misplace such a shell."], "on DD-RSH-CAM": ["Our DFT code then relaxed the perfect cell and eleven of the defect's structures in DD-RSH-CAM, on the same lattice but without dispersion forces. The perfect cell's atoms hardly moved. The valence-band top is the perfect cell's highest level, moved by DD-RSH-CAM's step from its k-point to the true top, and the gap of 1.8 eV is DD-RSH-CAM's by our DFT code. DD-RSH-CAM's share of exact exchange falls from 100% at short range to 10% at long range, which is the inverse of the crystal's electronic permittivity, and is half way between at 0.4 Å.", "At each structure's end our DFT code searched for a lower electronic state, with the net spin free. The atoms were held in that search, so it can miss a state that is lower only once they have moved. For the states that count it found none more than 0.03 eV lower.", "With r²SCAN+rVV10, VASP also relaxed the states that are stable or nearly so in a larger supercell, of 128 atoms whose images lie 17.4 Å apart, and corrected them likewise. That changed their energies by −0.06 eV at +2, +0.14 eV at +1, +0.37 eV at 0, +0.23 eV at −1 and +0.13 eV at −2. In that cell they and the perfect crystal were last relaxed with four k-points in place of one, which by itself changed their energies by up to 0.22 eV, except that a state with a trapped or a widely spread carrier kept one, and takes that change from a state without it. DD-RSH-CAM wasn't run in that cell, and its energies at those charges are given the same changes. A still larger cell might move a level by up to as much again, either way. Any other charge takes the change of the nearest one that was repeated without a trapped carrier. Where its own hole is spread and not trapped, that state takes the change of the one without it.", "As the Fermi level rises through the gap, the defect's charge goes from +1 to 0, then −1, then −2. (+1/0) lies 0.40 eV above the valence-band top and 1.39 eV below the conduction-band bottom. (0/−1) lies 0.66 eV above the valence-band top and 1.13 eV below the conduction-band bottom. (−1/−2) lies 1.25 eV above the valence-band top and 0.54 eV below the conduction-band bottom.", "Counting from the valence-band top, the study from r²SCAN+rVV10's energies, in HSE06's gap of 1.8 eV, has (+2/+1) at 0.10 eV; (+1/0) at 0.57 eV; (0/−1) at 0.94 eV; (−1/−2) at 1.40 eV.", "At a charge of 0, it has 4 Sb at 2.54 to 2.57 Å, where Al had 4 Sb at 2.67 Å, and lies 0.3 Å off the site. At a charge of +1, with one unpaired electron and 64% of the atoms' spin on one Rh, it has 4 Sb at 2.58 Å, where Al had 4 Sb at 2.67 Å. At a charge of −1, with three unpaired electrons and 56% of the atoms' spin on one Rh, it has 4 Sb at 2.62 Å, where Al had 4 Sb at 2.67 Å. At a charge of −2, with two unpaired electrons and 65% of the atoms' spin on one Rh, it has 4 Sb at 2.57 to 2.61 Å, where Al had 4 Sb at 2.67 Å.", "The defect's own relaxation in DD-RSH-CAM gained 0.01 eV at +2, 0.01 eV at +1, 0.01 eV at 0, 0.02 eV at −1, 0.02 eV at −2, 0.01 eV at −3 and 0.01 eV at −4.", "At a charge of −2 the defect can capture a hole from the valence-band top, which frees 1.25 eV. The atoms then move, by 4.7 amu^½ Å in mass-weighted distance, and give 0.27 eV to phonons, so the emission peaks at 0.98 eV. By the forces that set off that motion, the phonons' mean energy is 20 meV, and so the Huang–Rhys factor is 14. That makes the band 0.17 eV wide at half its height in the cold, and 0.29 eV at 300 K. The two states' parabolas cross 0.89 eV up, which is the classical barrier to capture without light. Any error in DD-RSH-CAM's gap passes into these energies. Stiff modes rule the phonons' mean energy, so the Huang–Rhys factor is a lower bound. This isn't the light of a transition within Rh's own d or f shells, which wasn't calculated. This hybrid's light, as it's calculated here, wasn't checked against measurement. This capture's relaxation rests on one k-point in the first supercell, and has no usable check on more. ", "Where Rh has a partly filled d or f shell, its levels are less sure, since its starting structures and spins come from semilocal functionals, and a hybrid too can misplace such a shell."]}, "run_times": ["HSE06 single point, with a search for lower states, in our DFT code (54 atoms): 18 s on one H200.", "HSE06 relaxation, with a search for lower states, in our DFT code (54 atoms): 9 s on one H200.", "HSE06 band edges of the host in our DFT code (2 atoms): 6 s on 16 vCPUs (AMD EPYC).", "HSE06 relaxation, with a search for lower states, in our DFT code, 12 runs (54 atoms): 561 to 1,809 s each on 8 vCPUs (AMD EPYC, Intel Xeon).", "DD-RSH-CAM single point, with a search for lower states, in our DFT code (54 atoms): 15 s on one H200.", "DD-RSH-CAM relaxation, with a search for lower states, in our DFT code (54 atoms): 11 s on one H200.", "DD-RSH-CAM band edges of the host in our DFT code (2 atoms): 7 s on 16 vCPUs (AMD EPYC).", "DD-RSH-CAM relaxation, with a search for lower states, in our DFT code, 12 runs (54 atoms): 529 to 2,626 s each on 8 vCPUs (AMD EPYC, Intel Xeon).", "HSE06 single point, with a search for lower states, in our DFT code (54 atoms): 1,003 s on 8 vCPUs (Intel Xeon).", "DD-RSH-CAM single point, with a search for lower states, in our DFT code (54 atoms): 394 s on 8 vCPUs (AMD EPYC).", "HSE06 single point of a reference in our DFT code, 2 runs (1 atoms): 7 to 16 s each on 8 vCPUs (AMD EPYC).", "r²SCAN+rVV10 single point, with a search for lower states, in our DFT code, 6 runs (54 atoms): 38 to 349 s each on 8 vCPUs (AMD EPYC, Intel Xeon).", "r²SCAN+rVV10 single point of a reference in our DFT code, 2 runs (1 atoms): 2 to 3 s each on 8 vCPUs (AMD EPYC).", "G₀W₀ of the host in our DFT code (2 atoms): 9 s on 16 vCPUs (AMD EPYC).", "G₀W₀ of a doped supercell in our DFT code, 2 runs (54 atoms): 93 to 131 s each on 16 vCPUs (AMD EPYC)."]}